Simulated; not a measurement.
{"formula": "TiP2", "space_group": "Pnma", "property": "phonon-limited electrical resistivity", "method": {"name": "Harmonic phonons and their coupling to the electrons by linear response in r²SCAN, without spin–orbit coupling, and then the Boltzmann equation, whose result our own script scales to the converged plasma energy", "program": "dft", "known_error": "In our tests it gave 0.35 to 1.6 times the measured resistivities of 37 compounds, and typically 0.85 times."}, "notes": ["The mesh of phonons stands for a supercell 12 Å wide. The electrons' smearing of 0.4 eV, with which the phonons were calculated, can hide a weak charge-density wave. For the sums over the Fermi surface, the phonons and their coupling were interpolated onto a much denser mesh.", "The resistivity that is given without an axis is the inverse of the conductivity's mean over directions, the mean free path is a mean too, and the plasma energy a root mean square.", "In our tests on 20 superconductors, λ in r²SCAN was typically 1.5 times the value inferred from experiment."], "caution": "Some of these results are doubtful; see the notes after them.", "values": {"resistivity_300K_microohm_cm": 47, "resistivity_by_axis_300K_microohm_cm": {"a": 42, "b": 36, "c": 86}, "resistivity_rise_300K_percent_per_K": 0.42, "resistivity_77K_microohm_cm": 3.7, "resistivity_of_8nm_wire_along_best_of_three_axes_300K_microohm_cm": 66, "current_weighted_mean_free_path_300K_nm": 9.5, "drude_lifetime_300K_fs": 21, "electronic_thermal_conductivity_by_wiedemann_franz_300K_W_per_m_K": 15, "plasma_energy_eV": 2.2, "plasma_energy_by_axis_eV": {"a": 2.4, "b": 2.5, "c": 1.7}, "root_mean_square_fermi_speed_1e6_m_per_s": 0.37, "states_of_both_spins_at_fermi_level_per_eV_per_atom": 0.19, "electron_phonon_coupling_lambda": 0.23, "transport_electron_phonon_coupling": 0.24, "phonon_energy_below_which_half_of_the_transport_coupling_lies_meV": 32, "phonon_energy_below_which_half_of_the_resistivity_at_77K_lies_meV": 22}, "structure": {"cell": {"a": 6.158, "b": 3.351, "c": 8.268}, "sites": [["Ti", "4c", 0.2329, 0.25, 0.166], ["P", "4c", 0.0884, 0.25, 0.8624], ["P", "4c", 0.1208, 0.25, 0.46]], "relaxed_in": "r²SCAN", "starting_structure": "a calculated one from the Materials Project"}, "ground_state": {"method": "r²SCAN", "program": "dft", "energy_above_hull_meV_per_atom": 0, "magnetic_order": "none"}, "notes_on_the_results": {"notes": ["In μΩ cm, the resistivity is 1207 times the transport coupling, λ_tr, over the square of the plasma energy in eV, times 0.88 for how fully 300 K excites the phonons, and times 0.93 for the rest: the current favours the states that scatter least, and the bands change within kT of the Fermi level. The rise with temperature and the value at 77 K are by Ziman's formula, which at 77 K lay 10 to 80% above the full Boltzmann equation in our tests.", "The wire is a square one along b, the best of three directions at right angles, whose walls scatter every electron diffusely. Wires in other directions may differ: in our two tests on cubic metals, they gave up to 7% more in NiAl, and about twice as much in ReO₃.", "The mean free path isn't scaled to the converged plasma energy, and its convergence with the mesh for the Fermi surface wasn't checked. With an eighth of the points on the mesh for the Fermi surface, the resistivity comes out within 1%, and the wire's differs by 1%. The full mesh's density of states is within 3% of the converged one. The phonons' own mesh wasn't refined. At q = (0, 0, 0.5), q = (0, 0.5, 0.5), q = (0.5, 0, 0) and q = (0.5, 0.5, 0) in the reciprocal axes of the cell that is given, where a distortion would double the primitive cell, the phonons are merely interpolated, so an instability there could be missed."]}, "run_times": {"this_property": ["r²SCAN single point, 2 runs (12 atoms): 11 s (60 k-points) and 28 s (528 k-points) on 4 vCPUs.", "r²SCAN relaxation (12 atoms, 240 k-points, 3 steps): 12 s on 4 vCPUs (Intel Xeon 6975P-C).", "r²SCAN DFPT electron–phonon coupling with its ground state, Boltzmann resistivity and Eliashberg equations (12 atoms, 216 k-points, 8-point q-mesh, 4,096-point fine k- and q-mesh): 59 min on 60 vCPUs (Intel Xeon).", "Together these used 59 vCPU-hours."]}}